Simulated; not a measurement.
{"what": "The passage of one Si atom through monolayer 1H-WSe₂ with no defect.", "series": ["Non-metal atoms through monolayer 1H-WSe₂ with no defect (the atom changes)", "Si atoms through openings in monolayer 1H-WSe₂ (the opening changes)", "Si atoms through sheets with no defect (the sheet changes)"], "method": "Plane-wave PAW DFT in VASP 6.6.1, with Gaussian smearing of 0.01 eV, and a correction of the energy for the cell's dipole. Structures, and every value that names no other method, are from r²SCAN+rVV10 on Γ alone, at its own lattice constant. Structures, paths and vibrations are on quicker settings (450 eV, coarser grids and softer datasets), and the values under energies are single points at 500 eV. At each minimum and top the next lower total moment was tried too. So was the next higher, if the free guest and the empty sheet have that much, if moments were opposed, or if the gap for turning a spin was under 1.2 eV. Where a low-lying state had two or more unpaired electrons on separate atoms, one start with those opposed was tried as well. The values of HSE06+D3(BJ), rev-vdW-DF2, RPBE+D3(0) are single points at those structures, from r²SCAN+rVV10's lowest spin state and any of another total within 0.4 eV, and not their own minima or saddles. D3 is added by the library dftd3, with no three-body term. Each value under energies includes the change that r²SCAN+rVV10 gave on a shifted 2×2 k-mesh. The periodic cell is neutral, with one guest, and the sheet free-standing, with no substrate or field. Spin is collinear, with no spin–orbit coupling. Energies are static, with no zero-point or thermal terms, except where they say so.", "search": "The learned potential PET-MAD-S 1.6 proposed the structures: it dropped the atom on up to ten spots of each face (or of one, where they're alike) and put it at 16 random places in the sheet, all within 2.5 Å of the cell's middle, and relaxed 9 ways through, of which 2 had their minima relaxed in DFT. The minima and tops given here were then relaxed in r²SCAN+rVV10, with every atom free and the cell fixed, by our own optimiser. A hop's images were roughly relaxed across it, each with a spring to its proposed place, and its saddle was then converged with no spring. A saddle's order was tested only in the guest's own vibrations. The atom was also dropped on any of the usual sites that those lacked in r²SCAN+rVV10 itself, and straight over the potential's best landing if that lay within the sheet and no other drop had reached it. The path is the lowest over all those hops, which may be joined through copies by symmetry. Hops that looked far lower than the highest weren't climbed. No path was tried on which the atom stays behind in place of one of the sheet's, or carries one away, so a lower route may exist.", "lab_check": "This kind missed its only measured barrier: r²SCAN+rVV10 gives 4.2 eV for H through flat graphene, four times the 1.0 eV that one lab infers for it (Sun et al., arXiv:1912.09220), perhaps of another process. H's binding to graphene is within 3% of a value inferred from its lifetime on graphite, and Si's bond in graphene's vacancy within 4% of its imaged length. Six of seven observed sites or moments are right. The exception is H on h-BN, which is seen on B in a thin film, and here rests unbonded. Nothing is checked for the chalcogenides, or for a barrier at a defect.", "known_errors": "The search can miss a lower path or minimum. Two random cases that were searched again, harder and from another seed, gave the same within 1 meV, which is too few to say how often. The cell's size is still untested for atoms. The other functionals are at the main one's lattice constant, so part of their spread is strain. In graphene and h-BN, RPBE gains about 0.8 eV for each Å by which the sheet's bonds lengthen in all, which can be most of a low barrier, and rev-vdW-DF2 a third of that. ", "definitions": "A minimum counts if the guest has pulled none of the sheet's atoms from its place, or else only where no other was found. A landing is the lowest such one that an atom dropped from that side relaxed into, which can lie within the sheet, or any lower one on the paths at over 2.2 Å from the middle on that side, if the way from there has the same top. A barrier is the path's top over that landing, so it leaves out the energy to get away again afterwards. The binding energy is the free atom's and the empty sheet's, less that of the deepest minimum that counts, which needn't lie on the path. A height is over the sheet's middle plane, as that lies about the atom.", "empty_sheet": {"cell": "W27Se54", "lattice_constant_A": 3.304, "faces_are_alike": true, "widest_straight_channel_radius_to_the_nuclei_A": 1.91, "cell_moment_muB": 0, "gap_between_the_cells_levels_at_Γ_eV": {"r²SCAN+rVV10": 1.68, "HSE06+D3(BJ)": 2.03}}, "free_atom_moment_muB": {"r²SCAN+rVV10": 2.0, "HSE06+D3(BJ)": 2.0, "rev-vdW-DF2": 2.0, "RPBE+D3(0)": 2.0}, "outcome": "A trap lies on the path, out of which the atom has to climb about 2.7 eV in r²SCAN+rVV10, more than the barrier from above. In r²SCAN+rVV10 the top lies 0.3 eV over the free atom, so a landed atom leaves the sheet more easily than it passes, unless leaving has as high a barrier, which wasn't calculated. In r²SCAN+rVV10 the cell's moment is 2 μB at the upper landing and 0 at the top, so the barrier assumes that the spin changes freely on the way.", "energies": {"barrier_from_above_eV": {"r²SCAN+rVV10": 1.49, "HSE06+D3(BJ)": 1.18, "rev-vdW-DF2": 1.47, "RPBE+D3(0)": 1.72}, "binding_energy_eV": {"r²SCAN+rVV10": 1.21, "HSE06+D3(BJ)": 1.38, "rev-vdW-DF2": 1.25, "RPBE+D3(0)": 1.31}, "top_over_the_free_atom_eV": {"r²SCAN+rVV10": 0.28, "HSE06+D3(BJ)": -0.2, "rev-vdW-DF2": 0.22, "RPBE+D3(0)": 0.42}}, "agreement": {"barrier_from_above": "The 4 functionals span 0.54 eV (36% of r²SCAN+rVV10's value), and agree on the sign.", "binding_energy": "The 4 functionals span 0.17 eV (14% of r²SCAN+rVV10's value), and agree on the sign.", "top_over_the_free_atom": "The 4 functionals span 0.62 eV (221% of r²SCAN+rVV10's value), and differ in sign."}, "the_guest's_vibrations_per_cm": {"about": "Harmonic, and negative where imaginary. The sheet is held still, so the top's lowest, which is taken as the one along the path, can be real. Those under about 100, or 200 for H, are within the noise.", "at_the_landing_from_above": [54, 61, 247], "at_the_top": [254, 308, 546]}, "what_zero_point_energy_would_add_to_the_barrier_eV": 0.03, "landing_from_above": {"height_A": 3.99, "nearest_neighbours_A": {"Se": [2.36]}, "moment_in_the_guest's_paw_sphere_muB": 0.45, "guest_bader_charge_e": 0.25, "largest_move_of_a_sheet_atom_A": 0.04, "cell_moment_muB": {"r²SCAN+rVV10": 2.0, "HSE06+D3(BJ)": 2.0, "rev-vdW-DF2": 2.0, "RPBE+D3(0)": 2.0}, "gap_between_the_cells_levels_at_Γ_eV": {"r²SCAN+rVV10": 1.07, "HSE06+D3(BJ)": 1.41}}, "top_of_the_path": {"height_A": 0.52, "nearest_neighbours_A": {"Se": [2.23, 2.4, 2.5], "W": [2.32, 2.51, 2.75]}, "moment_in_the_guest's_paw_sphere_muB": 0.0, "guest_bader_charge_e": 1.03, "largest_move_of_a_sheet_atom_A": 1.28, "sheet_bonds_opened": ["Se–W from 2.53 to 4.13 Å", "Se–W from 2.53 to 3.28 Å"], "sheet_bonds_made": ["Se–W from 4.16 to 2.82 Å"], "cell_moment_muB": 0, "gap_between_the_cells_levels_at_Γ_eV": {"r²SCAN+rVV10": 0.98, "HSE06+D3(BJ)": 1.32}, "energy_of_deforming_the_sheet_alone_eV": 5.79}, "lower_minimum_with_an_atom_of_the_sheet_out_of_its_place": {"under_the_deepest_that_counts_on_the_quicker_settings_eV": 1.41, "height_A": 1.66, "from_the_axis_A": 1.91, "nearest_neighbours_A": {"Se": [2.13], "W": [2.54, 2.54, 2.54]}, "sheet_bonds_opened": ["Se–W from 2.53 to 4.25 Å", "Se–W from 2.53 to 4.26 Å", "Se–W from 2.53 to 4.26 Å"]}, "path": {"about": "From above to below, in r²SCAN+rVV10 on the quicker settings and the coarser mesh. Energies count from the landing from above, and the images' include the smearing's entropy. Images are only roughly relaxed, on springs, and can lie a few per cent over a saddle. Of two humps in a hop that mirror each other only one was climbed.", "steps": [{"minimum_eV": 0.0, "height_A": 3.99, "nearest_neighbours_A": {"Se": [2.36]}}, {"hop": "climbed", "top_eV": 1.14, "images_height_A": [3.99, 3.87, 3.67, 3.4, 3.07, 2.92, 2.55, 2.36, 2.31, 1.84, 1.66, 1.69, 1.66], "images_eV": [0.0, 0.05, 0.25, 0.6, 0.8, 0.91, 0.84, 1.06, 1.14, 0.61, -0.59, -1.03, -1.41], "images_cell_moment_muB": [2.0, 2.0, 2.0, 0.0, 2.0, 2.0, 0.0, 0.0, 0.0, 0.0, 0.0, 2.0, 2.0], "its_dips_relaxed": [{"minimum_eV": 0.73, "height_A": 2.63, "nearest_neighbours_A": {"Se": [2.27, 2.49, 2.5], "W": [2.67]}}]}, {"minimum_eV": -1.41, "height_A": 1.66, "nearest_neighbours_A": {"Se": [2.13], "W": [2.54, 2.54, 2.54]}}, {"hop": "climbed", "top_eV": 1.32, "images_height_A": [1.66, 1.57, 1.44, 1.24, 1.04, 0.83, 0.84, 0.63, 0.52, 0.3, 0.0], "images_eV": [-1.41, -1.06, -0.8, -0.03, 1.27, 1.06, 1.29, 1.15, 1.32, 0.68, 0.34], "images_cell_moment_muB": [2.0, 2.0, 0.0, 0.0, 0.0, 0.0, 0.0, 0.0, 0.0, 0.0, 0.0], "its_dips_relaxed": [{"minimum_eV": 0.96, "height_A": 0.9, "nearest_neighbours_A": {"Se": [2.23, 2.44], "W": [2.28, 2.35, 2.67]}}, {"minimum_eV": 1.11, "height_A": 0.7, "nearest_neighbours_A": {"Se": [2.24, 2.27], "W": [2.35, 2.59, 2.68]}}]}, {"minimum_eV": 0.34, "height_A": 0.0, "nearest_neighbours_A": {"Se": [2.27, 2.27], "W": [2.37, 2.53]}}, {"hop": "a copy of another by symmetry", "top_eV": 1.32, "images_height_A": [0.0, -0.3, -0.52, -0.63, -0.84, -0.83, -1.04, -1.24, -1.44, -1.57, -1.66], "images_eV": [0.34, 0.68, 1.32, 1.15, 1.29, 1.06, 1.27, -0.03, -0.8, -1.06, -1.41], "images_cell_moment_muB": [0.0, 0.0, 0.0, 0.0, 0.0, 0.0, 0.0, 0.0, 0.0, 2.0, 2.0], "its_dips_relaxed": [{"minimum_eV": 0.96, "height_A": -0.9, "nearest_neighbours_A": {"Se": [2.23, 2.44], "W": [2.28, 2.35, 2.67]}}, {"minimum_eV": 1.11, "height_A": -0.7, "nearest_neighbours_A": {"Se": [2.24, 2.27], "W": [2.35, 2.59, 2.68]}}]}, {"minimum_eV": -1.41, "height_A": -1.66, "nearest_neighbours_A": {"Se": [2.13], "W": [2.54, 2.54, 2.54]}}, {"hop": "climbed", "top_eV": 1.14, "images_height_A": [-1.66, -1.67, -1.64, -1.93, -2.32, -2.42, -2.91, -3.06, -3.35, -3.65, -3.86, -3.99], "images_eV": [-1.41, -1.0, -0.45, 1.17, 1.14, 0.83, 0.96, 0.83, 0.64, 0.27, 0.06, 0.0], "images_cell_moment_muB": [2.0, 2.0, 0.0, 0.0, 0.0, 0.0, 2.0, 2.0, 0.0, 2.0, 2.0, 2.0], "its_dips_relaxed": [{"minimum_eV": 0.73, "height_A": -2.64, "nearest_neighbours_A": {"Se": [2.28, 2.5, 2.5], "W": [2.68]}}]}, {"minimum_eV": 0.0, "height_A": -3.99, "nearest_neighbours_A": {"Se": [2.36]}}], "higher_paths_tops_eV": [2.3]}, "structures": {"about": "Cartesian positions in Å, from r²SCAN+rVV10, of the guest and then of 24 of the sheet's atoms about its way.", "cell": [[14.869, 8.585, 0.0], [-14.869, 8.585, 0.0], [0.0, 0.0, 17.0]], "empty": ["W 3.30 1.91 0.00", "Se -3.30 3.82 1.66", "Se -3.30 3.82 -1.66", "W 0.00 1.91 0.00", "Se 1.65 0.95 1.66", "Se 1.65 0.95 -1.66", "W -1.65 4.77 0.00", "Se 0.00 3.82 1.66", "Se 0.00 3.82 -1.66", "W 1.65 4.77 0.00", "Se 3.30 3.82 1.66", "Se 3.30 3.82 -1.66", "W -1.65 -0.95 0.00", "Se 0.00 -1.91 1.66", "Se 0.00 -1.91 -1.66", "W 1.65 -0.95 0.00", "Se 3.30 -1.91 1.66", "Se -3.30 -1.91 1.66", "Se -3.30 -1.91 -1.66", "Se -4.96 0.95 1.66", "Se -4.96 0.95 -1.66", "W -3.30 1.91 0.00", "Se -1.65 0.95 1.66", "Se -1.65 0.95 -1.66"], "landing_from_above": ["Si -0.01 3.85 3.98", "W 3.30 1.91 0.00", "Se -3.31 3.82 1.67", "Se -3.31 3.81 -1.67", "W 0.00 1.87 -0.01", "Se 1.65 0.95 1.67", "Se 1.66 0.95 -1.67", "W -1.68 4.79 -0.01", "Se 0.00 3.82 1.62", "Se 0.00 3.82 -1.64", "W 1.68 4.79 -0.01", "Se 3.31 3.82 1.67", "Se 3.31 3.81 -1.67", "W -1.66 -0.95 0.00", "Se 0.00 -1.91 1.66", "Se 0.00 -1.91 -1.66", "W 1.66 -0.95 0.00", "Se 3.30 -1.91 1.67", "Se -3.30 -1.91 1.67", "Se -3.31 -1.91 -1.66", "Se -4.95 0.96 1.66", "Se -4.96 0.95 -1.66", "W -3.30 1.91 0.00", "Se -1.65 0.95 1.67", "Se -1.66 0.95 -1.67"], "top_of_the_path": ["Si -1.01 2.29 0.58", "W 3.57 1.66 -0.08", "Se -3.41 3.87 1.77", "Se -3.36 3.80 -1.57", "W 1.10 2.45 -0.37", "Se 1.74 0.90 1.51", "Se 1.90 0.75 -1.94", "W -1.76 4.88 0.07", "Se 0.00 4.09 1.81", "Se -0.14 4.10 -1.78", "W 1.58 5.01 -0.07", "Se 3.23 3.73 1.50", "Se 3.24 3.74 -1.68", "W -1.69 -1.05 0.08", "Se 0.05 -1.92 1.66", "Se -0.05 -1.92 -1.66", "W 1.70 -1.05 -0.07", "Se 3.34 -1.94 1.63", "Se -3.38 -1.97 1.72", "Se -3.34 -1.90 -1.62", "Se -5.09 0.91 1.75", "Se -4.98 0.94 -1.62", "W -3.45 1.89 0.13", "Se -1.87 0.77 1.96", "Se -1.62 0.95 -1.44"]}, "run_times": ["r²SCAN+rVV10 relaxations of the perfect sheet's unit in VASP, at eight lattice constants (3 atoms): 619 s on 32 vCPUs (AMD EPYC).", "r²SCAN+rVV10 relaxation in VASP, with any trials of other spin states, 13 runs (81 to 82 atoms): 376 to 19,787 s each on 32 vCPUs (AMD EPYC, Intel Xeon).", "a search for resting places and paths, by the learned potential PET-MAD-S 1.6 (82 atoms): 1,465 s on 8 vCPUs (AMD EPYC).", "r²SCAN+rVV10 relaxation of one image across its path, in VASP, 41 runs (82 atoms): 2,011 to 12,755 s each on 16 vCPUs (AMD EPYC, Intel Xeon).", "r²SCAN+rVV10 search for the lowest crossing of two spin states, in VASP, 2 runs (82 atoms): 4,563 to 18,383 s each on 32 vCPUs (AMD EPYC).", "r²SCAN+rVV10 search for a saddle in VASP, with the guest's vibrations and any trials of other spin states there, 7 runs (82 atoms): 1,531 to 13,330 s each on 32 vCPUs (AMD EPYC, Intel Xeon).", "single points in VASP, with any trials of other spin states, by r²SCAN+rVV10, rev-vdW-DF2, RPBE+D3(0), 4 runs (1 to 82 atoms): 1,104 to 15,498 s each on 16 vCPUs (AMD EPYC, Intel Xeon).", "single points in VASP, with any trials of other spin states, by r²SCAN+rVV10, HSE06+D3(BJ), 3 runs (81 to 82 atoms): 2,302 to 9,230 s each on 32 vCPUs (AMD EPYC, Intel Xeon).", "single points in VASP, with any trials of other spin states, by r²SCAN+rVV10 (81 atoms): 9,493 s on 16 vCPUs (AMD EPYC).", "the guest's vibrations by finite differences, in r²SCAN+rVV10, in VASP (82 atoms): 3,887 s on 16 vCPUs (AMD EPYC).", "single points of the free guest in VASP, with no result as it ran out of memory: 784 s on 8 vCPUs (AMD EPYC).", "single points in VASP, with any trials of other spin states, by r²SCAN+rVV10, HSE06+D3(BJ) (1 atoms): 954 s on 8 vCPUs (AMD EPYC).", "single points in VASP, with any trials of other spin states, by r²SCAN+rVV10 (1 atoms): 328 s on 8 vCPUs (AMD EPYC)."]}